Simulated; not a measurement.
{"fragment": "H", "formula": "H", "covered_by": "Br*, 10 in the cell, or 7.3 a nm²", "face": "γ-TiAl(110)", "about": "Part of a network of reactions for the thermal atomic layer deposition of TiAl on itself. The slab was cut from the crystal at rev-vdW-DF2's lattice (a = 2.808, c = 4.064 Å), and is 8.4 Å thick, with its lowest 57% of atoms held and Al outermost. Its indices are those of the usual four-atom cell, whose a is √2 times that one. In rev-vdW-DF2 it had the lowest surface energy, by only 1 to 3%, of 8 endings of 5 low-index faces that aren't polar, each in its smallest cell, at chemical potentials midway between those of the film's equilibria with its two neighbouring solids. In rev-vdW-DF2's tests of this slab with Cl, CO and an adatom, a finer k-mesh than the energies' moved an energy of adsorption by up to 0.02 eV (1.3%), a wider cell (where the site was the same) by 0.02 eV (1.4%), and more held layers by 0.09 eV (6.0%), where the percentages are of those energies' mean size. The film is taken to be this form of the crystal, though it may grow in another, or be amorphous. The clean slab has no moment in rev-vdW-DF2, but r²SCAN+rVV10 has a magnetic state that is 5 meV an atom lower, which isn't used.", "method": "Plane-wave PAW DFT in our DFT code. rev-vdW-DF2 made the structures and vibrations, from starts that learned potentials proposed, and r²SCAN+rVV10, optB88-vdW and RPBE are single points on those structures. optB88-vdW is close kin to rev-vdW-DF2, so their agreement shows little. RPBE has no dispersion, so it binds large fragments too weakly, to the slab and to each other. A star marks what is adsorbed. Energies are electronic, with no zero-point energy unless they say so. PET-MAD ran with D3 dispersion. The slab is Al48Ti36, with its lowest 48 atoms held, in a cell of 1.37 nm² by 25 Å, with a dipole correction. Its k-mesh is 2×2 shifted for structures and 3×3 for energies, which are extrapolated from a Gaussian smearing of 0.2 eV. Each energy had a search for lower electronic states. rev-vdW-DF2's also tested for a magnet, and the other methods have spin only where it found one. In a bond or a structure the slab's atoms are marked (s) and the layer's (l), and z is from the slab's highest atom under the layer alone. Atoms count as bonded within 1.22 times the sum of their covalent radii plus 0.1 Å, and hollows of different stacking aren't told apart. Wavenumbers are with the slab held still, so by the reduced mass the stretch of a bond to one of its atoms is too low, by up to about half where that atom is much the lighter. The layer is held still too, so the stretch of a heavy atom's bond to one of its light atoms can be several times too low. The layer's copies are spectators, and whatever the equation names is added to them. Every structure has that same count, which stay whole on the slab but are arranged anew, and its energy is taken against the layer alone, as its own search arranged it, which needn't be the lowest way. What is added can squeeze the spectators into the rest of a small cell, which can cost more than on a wide face at this coverage. Only a metal atom that is added, bare or in a complex, may bond to spectators, and not if one of its ligands is their like. Any other bond to one counts as another species, and so as another step. Whether such a layer would form, or last at a process's temperature, isn't tested here.", "the_layer_alone_in_rev-vdW-DF2": {"copies_by_their_bonds": {"Br to 2 Al": 4, "Br to 1 Al": 3, "Br to 1 Al and 2 Ti": 2, "Br to 1 Al and 1 Ti": 1}, "it_rebuilds_the_face": "It moves atoms of the slab by up to about 1.3 Å."}, "known_errors": ["Against 9 binding energies of H, O and small molecules on Ru, Rh and Ir, derived from measurements, the mean absolute error was 0.33 eV (29% of the mean size) in rev-vdW-DF2, 0.49 (43%) in r²SCAN+rVV10, 0.33 (29%) in optB88-vdW and 0.29 (25%) in RPBE. In rev-vdW-DF2, all of them were too strong. RPBE's error is mostly that of NH₃ and two alkanes, which it binds too weakly or not at all. In rev-vdW-DF2, 7 differences between them of over 0.2 eV (0.61 on average) were 25% off, and 100% had the right sign. So rev-vdW-DF2 missed our pass mark (0.2 eV and 25%, with differences under 50% off and 85% right in sign). Trends between faces are barely tested. No measured case had a halogen, a precursor or a large ligand, or was on Mo or a compound.", "That check is of clean faces. Among spectators only two values were checked, water's binding among O on Ru and CO's barrier to burning among O on Rh (with 0.44 of a layer, against the measured 0.5), and the mean absolute error was 0.18 eV (20% of the mean size) in rev-vdW-DF2, 0.33 (37%) in r²SCAN+rVV10, 0.18 (21%) in optB88-vdW and 0.27 (30%) in RPBE. These are too few for a pass.", "A lower arrangement may exist. A fragment that is no step's reactant has seldom had such a start.", "Of 161 random states and tops on covered faces, a search twice as long from another seed found one lower by over 0.1 eV for 29 (18%), by 1.12 eV at most, and only a higher one for 25. It found one for 1 of the 2 that had none.", "In 14 random cases with no spin in the narrower cells, VASP's r²SCAN+rVV10 gave the saddles' heights over their two ends within 0.008 eV of this program's on average (1.0% of their mean size), and 0.04 eV at worst."], "search": "The learned potential PET-MAD relaxed 124 starts, and then 64 changes to the lowest. Some were set aside, as one of the slab's atoms left its site (11 starts); it bonded to a spectator (9 starts). Another learned potential relaxed the lowest again. DFT relaxed 5 of the proposed structures.", "reaction": "0.5 H2(g) → H*", "its_energy_eV": {"covered": {"rev-vdW-DF2": -0.82, "r²SCAN+rVV10": -0.92, "optB88-vdW": -0.82, "RPBE": -0.64, "range": "0.28 eV, 35% of their mean size (0.10 eV without RPBE)", "signs": "agree"}, "clean": {"rev-vdW-DF2": -0.57, "r²SCAN+rVV10": -0.64, "optB88-vdW": -0.55, "RPBE": -0.4}}, "rise_from_the_clean_face_eV": {"rev-vdW-DF2": -0.25, "r²SCAN+rVV10": -0.28, "optB88-vdW": -0.27, "RPBE": -0.24, "range": "0.04 eV, 15% of their mean size (0.03 eV without RPBE)", "signs": "agree"}, "in_rev-vdW-DF2": {"bonded": "H to 1 Al and 2 Ti", "bonded_on_the_clean_face": "H to 1 Al and 2 Ti", "bonds_to_the_slab_Å": {"H1–Ti(s)": [1.87, 1.91], "H1–Al(s)": [1.88]}, "bader_charge_e": -0.73, "work_function_eV": {"the_layer_alone": 5.24, "with_it": 5.23}, "wavenumbers_cm-1": "747 1142 1295", "to_the_nearest_spectators_Å": ["H1–Br(l) 2.84", "H1–Br(l) 3.12", "H1–Br(l) 3.96"], "structure_Å": "H1 0.00 0.00 -0.71; Ti(s) -0.40 -1.34 -2.00; Ti(s) -0.36 1.35 -1.96; Al(s) 1.85 0.04 -0.37; Br(l) -0.37 -2.65 0.23; Br(l) 1.61 0.05 1.96; Br(l) -3.01 -1.09 1.62"}, "doubts": ["Some of these results are doubtful; see the notes after them."], "notes_on_the_results": {"doubts": ["H*, with the layer, moves an atom of the slab by about 1.25 Å, so it doesn't simply lie on the face as that was cut.", "In rev-vdW-DF2 1 of 5 starts of H* didn't stay as they were. The lowest of those moved an atom of the surface by 1.9 Å, 0.00 eV below the given state, which may be short-lived."]}, "run_times": ["a search for a fragment's layers with the learned potential PET-MAD (104 atoms): 5,865 s on 16 vCPUs (AMD EPYC).", "anneals by molecular dynamics, and relaxations with a learned potential, and not DFT (94 atoms): 144 s on one shared H100.", "relaxations with a learned potential, and not DFT, 2 runs (94 to 95 atoms): 2 s each on one shared H100.", "rev-vdW-DF2 relaxation of a slab in our DFT code, 9 runs (94 to 95 atoms): 64 to 190 s each on 16 vCPUs (AMD EPYC, Intel Xeon).", "rev-vdW-DF2 single point on a slab in our DFT code, with a search for lower electronic states, 3 runs (94 to 95 atoms): 75 to 803 s each on 16 vCPUs (AMD EPYC, Intel Xeon).", "a search for a fragment's poses with the learned potential PET-MAD (85 atoms): 54 s on 16 vCPUs (AMD EPYC).", "a search for a fragment's poses among spectators with the learned potential PET-MAD (95 atoms): 511 s on 16 vCPUs (AMD EPYC).", "r²SCAN+rVV10 single point on a slab in our DFT code, with a search for lower electronic states, 2 runs (94 to 95 atoms): 131 to 225 s each on 16 vCPUs (AMD EPYC).", "optB88-vdW single point on a slab in our DFT code, with a search for lower electronic states, 2 runs (94 to 95 atoms): 60 to 137 s each on 16 vCPUs (AMD EPYC, Intel Xeon).", "RPBE single point on a slab in our DFT code, with a search for lower electronic states, 2 runs (94 to 95 atoms): 50 to 60 s each on 16 vCPUs (AMD EPYC, Intel Xeon).", "rev-vdW-DF2 force constants of an adsorbate by finite differences in our DFT code (95 atoms): 191 s on 16 vCPUs (Intel Xeon)."]}